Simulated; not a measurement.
{"formula": "KIrP", "space_group": "P4/nmm", "property": "electric field gradients and quadrupole couplings", "method": {"name": "r²SCAN+rVV10", "program": "dft", "known_error": "These runs use's own PAW data, which differ from the ground state's."}, "notes": ["The gradients are for atoms at rest. Vzz is the tensor's principal value of largest size. A coupling is the size of eQVzz/h, for the isotope's tabulated quadrupole moment Q (Stone, IAEA, INDC(NDS)-0833, 2021).", "Spin–orbit coupling is left out, which can move the gradients at and beside Ir. In our tests it moved some heavy elements' by next to nothing, and Bi's in Bi₂Se₃ by over half."], "caution": "Some of these results are doubtful; see the notes after them.", "structure": {"origin_choice": 2, "cell": {"a": 3.933, "c": 10.355}, "sites": [["K", "2c", 0.25, 0.25, 0.2948], ["Ir", "2a", 0.75, 0.25, 0], ["P", "2c", 0.25, 0.25, 0.876]], "relaxed_in": "r²SCAN+rVV10", "starting_structure": "a calculated one from the Alexandria database"}, "values": {"sites": {"K": {"Vzz_1e21_V_per_m2": -1.38, "asymmetry": 0.0, "isotope": "39K", "quadrupole_coupling_size_MHz": 2.01, "highest_NQR_line_MHz": 1.01}, "Ir": {"Vzz_1e21_V_per_m2": 8.77, "asymmetry": 0.0, "Vzz_axis": "along c", "isotope": "191Ir", "quadrupole_coupling_size_MHz": 173, "highest_NQR_line_MHz": 86.5}, "P": {"Vzz_1e21_V_per_m2": -3.74, "asymmetry": 0.0}}}, "ground_state": {"method": "r²SCAN+rVV10", "program": "dft", "energy_above_hull_meV_per_atom": 6, "magnetic_order": "none"}, "notes_on_the_results": {"notes": ["By Löwdin's projections in the DFT code, Ir's d orbitals hold 8.09 electrons, and dxy + dx²−y² − (dxz + dyz)/2 − dz² is −0.23, with z along the axis of Vzz. These counts move charge from anions to cations, so they compare only between sites with like neighbours, and to about 0.03 electron. A positive imbalance makes Vzz more positive, but uneven p orbitals, which aren't counted, often outweigh it.", "The gradient at Ir is less sure than the known error says.", "At K and P, a coarser mesh of k-points may change the gradient by up to a quarter, or by 0.04 × 10²¹ V/m² where it is small.", "The remaining notes are on the crystal's structure and ground state.", "The crystal lies 6 meV per atom above another structure of this formula, one from OQMD in space group Cmce."]}, "run_times": {"this_property": ["r²SCAN+rVV10 single point with electric field gradients (6 atoms, 2,420 k-points): 34 s on 4 vCPUs (Intel Xeon).", "r²SCAN+rVV10 single point with electric field gradients on a coarser k-mesh as a check (6 atoms, 1,152 k-points): 18 s on 4 vCPUs (Intel Xeon).", "r²SCAN+rVV10 single point (6 atoms, 588 k-points): 23 s on 4 vCPUs (Intel Xeon).", "Together these used 5.0 vCPU-minutes."]}}